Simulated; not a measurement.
{"formula": "SrO", "space_group": "Fm-3m", "property": "the gap and the moments in a hybrid functional", "method": {"name": "a hybrid functional, starting from the crystal as relaxed in r²SCAN", "program": "dft", "settings": {"hybrid": "B3LYP"}, "run_in": "B3LYP", "as_run": ["The DFT code calculated the crystal as relaxed in r²SCAN, with no atom moved, in B3LYP, which has 20% exact exchange at every range, with parameters fitted to molecules."], "in_general": "Bands and any moments are made self-consistent in the hybrid from the ground state's magnetic order, with atoms held and without spin–orbit coupling. The less a crystal screens, the more exact exchange it needs. In our tests against 125 nonmagnetic solids' measured gaps, HSE06 was mostly nearer where PBE0 gave under 5 eV, which averaged 0.5 too wide. PBE0 was nearer above. Beyond 6.5 eV both fell short. The DFT code gives the levels and the moments, and our own scripts find the band edges among them."}, "notes": ["The DFT code calculated the crystal as relaxed in r²SCAN, with no atom moved, in B3LYP, which has 20% exact exchange at every range, with parameters fitted to molecules."], "structure": {"cell": {"a": 5.16}, "sites": [["Sr", "4a", 0, 0, 0], ["O", "4b", 0.5, 0.5, 0.5]], "relaxed_in": "r²SCAN", "starting_structure": "a measured one from the Crystallography Open Database"}, "values": {"band_gap_by_B3LYP_in_eV": 5.22}, "notes_on_the_results": {"notes": ["Band gap (B3LYP): 5.22 eV, indirect, from Γ to X. The least direct gap is 5.31 eV, at X. r²SCAN's own gap is 3.80 eV, and its least direct gap is 3.88 eV."]}, "run_times": {"this_calculation": ["B3LYP single point with band energies (2 atoms, 5×5×5 k-mesh, bands at 3 k-points): 8 s on 16 vCPUs (AMD EPYC)."]}}